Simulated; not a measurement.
{"material": "amorphous SiO₂/largely crystalline HfO₂ with an oxide layer of 75% Sm and 25% Ti", "family": "dipole layers between amorphous silica and largely crystalline hafnia", "design": {"dopant": "Ti", "codopant": "Sm", "share": 75}, "added_cations_1e14_per_cm2": {"Sm": 5.44, "Ti": 1.81}, "method": "Learned potentials made this structure. NEP89 quenched the two films, and PET-MAD relaxed them, and then, with every mass set to 25 u, melted the middle of the stack at 5000 K, held it at 3200 K for 4.5 ps, cooled it to 1400 K in 9 ps and then to 100 K, and relaxed it. r²SCAN in our DFT code at 500 eV (PAW, Γ point, dipole correction) then relaxed it for up to 12 steps, towards 0.12 eV/Å. Atoms tagged 0 stayed where the potentials put them, and those tagged 2 moved as one body. The undoped stacks' and crystalline oxides' values were calculated beforehand in our DFT code, with the same PAW files. A threshold shift is the vacuum step of a blank, which is the same stack with a layer of HfO₂, less this stack's. The learned potential is poor for open 4f shells, so it melted Y in place of Sm, and only the DFT relaxation tells the two apart. There Sm is trivalent, with its 4f electrons held in the core, so their levels are left out of the gap.", "check_against_measurements": "This method missed its check: for six elements, differences between mean shifts were 0.32 V off, where 0.25 was allowed and predicting no change gives 0.44. That supports a large change's direction, and not its size. The other quantities are unchecked. No measured shift was compared for Sm. Measured with Ti alone, in other stacks: about +0.25 V for 1 nm of its oxide (Maeng et al., Applied Physics Letters 96, 082905, 2010).", "limits": "There is no silicon channel, gate metal or fixed charge, and the layer was put at the interface by hand. The potentials have no explicit long-range electrostatics. PET-MAD's energies favour large dipoles more than r²SCAN's do, so it probably exaggerates differences between layers. The slab's free faces can set its gap. The melt's height is fixed by an assumed volume for each oxide, which the added thickness mostly repeats.", "note": "This is one small glass. Its step scatters from glass to glass by 0.6 to 1.2 V, depending on the layer, so only the mean of many is a prediction. A state's shares are as our DFT code divides it among the atoms, and another division would give other shares.", "caution": "Some of these results are doubtful; see the notes after them.", "zero_of_the_shifts": "The blank only adds HfO₂ to HfO₂, which should shift nothing, yet its vacuum step lies 0.26 ± 0.05 V from that of the stack with no layer, for an unknown cause. So the zero of these shifts is unsure by about that much, and those from the blank were mostly more negative than the measured ones.", "threshold_shift_of_all_cells_V": {"mean": -0.375, "standard_error": 0.073, "cells": 128, "mean_from_the_stack_with_no_layer": -0.11}, "r2SCAN": {"vacuum_step_hafnia_less_silica_eV": -1.72, "slab_gap_eV": 2.954, "highest_filled_state_shares": {"O": 0.95, "Si": 0.02, "Hf": 0.02, "Sm": 0.02, "Ti": 0.0}, "lowest_empty_state_shares": {"O": 0.2, "Si": 0.0, "Hf": 0.04, "Sm": 0.0, "Ti": 0.75}, "threshold_shift_V": 0.325, "largest_force_left_eV_per_angstrom": 0.064, "dopants": {"Sm": {"effective_coordination_number": 5.06, "oxygen_bond_angstrom": 2.321, "share_of_its_oxygens_on_Si": 0.29, "share_of_its_oxygens_on_Hf": 0.62}, "Ti": {"effective_coordination_number": 4.63, "oxygen_bond_angstrom": 1.906, "share_of_its_oxygens_on_Si": 0.11, "share_of_its_oxygens_on_Hf": 0.89}}, "Si_O_Si_bridges": 43, "oxygens_on_one_Si": 10, "O_O_bonds": 0}, "structure_from_the_learned_potentials": {"cell_angstrom": [10.5, 10.5, 29.0], "elements": "O O Si O Si O O O O O Si Si O O O O O O O Si O O Si O O O O O Si O O O O Si O Si O Si O O Si O O O Si O O O Si O Si Si Si Si Si O O O O O O O O O Si Si Si Si O Si O Si O O O Hf O O O O O O O Hf Hf O O O O O Hf Hf O O O O O O Hf Hf O O Hf O Hf O O Hf Hf O Hf Hf O O Hf O Hf O O Hf O O O O O O Hf O Hf O O Hf O O O Hf O Hf Hf O O Hf Hf O O O O O Sm Ti O O O O Sm O O Sm O Ti Sm O O Sm Sm", "tags": "111011001000011111000100110010101011101010011011010000000011000001111111212212121112222111212211112111111221122112221222212122221122111211222112111111111111111111111", "positions_angstrom": [[1.959, 3.521, 11.761], [10.407, 4.385, 9.561], [1.27, 0.696, 9.096], [2.556, 7.418, 8.544], [1.762, 1.885, 11.675], [0.245, 1.374, 11.913], [2.048, 0.667, 7.718], [3.734, 3.728, 5.784], [1.272, 9.662, 9.614], [0.396, 8.59, 7.5], [4.088, 7.032, 8.194], [5.14, 9.681, 6.665], [4.251, 5.845, 7.107], [4.756, 8.731, 11.89], [6.812, 4.272, 12.327], [0.342, 5.756, 12.043], [2.707, 6.16, 11.492], [1.361, 8.337, 12.192], [7.866, 5.01, 7.395], [4.957, 4.532, 6.468], [5.914, 10.472, 7.867], [8.295, 10.422, 8.999], [1.022, 4.642, 8.358], [4.654, 8.32, 7.404], [8.435, 1.897, 10.61], [6.497, 8.945, 10.094], [7.579, 8.41, 7.696], [7.849, 2.363, 8.134], [9.914, 4.796, 11.117], [9.134, 9.117, 5.623], [9.54, 3.578, 12.11], [1.551, 3.405, 7.446], [6.864, 4.38, 9.713], [1.189, 8.236, 8.848], [8.354, 1.152, 13.065], [1.244, 6.966, 11.439], [8.73, 0.391, 18.075], [7.139, 3.821, 8.214], [6.342, 6.616, 11.457], [9.204, 5.132, 5.252], [2.886, 4.627, 10.94], [6.347, 9.361, 5.59], [3.873, 10.435, 5.992], [2.401, 4.754, 9.365], [5.513, 7.824, 10.803], [7.524, 7.031, 5.509], [8.624, 5.722, 10.915], [2.145, 1.549, 10.134], [2.306, 0.413, 6.134], [4.387, 4.157, 11.397], [7.704, 5.474, 5.846], [7.001, 9.549, 8.69], [0.225, 5.644, 5.64], [2.143, 3.384, 5.904], [7.676, 8.526, 6.07], [5.615, 3.677, 7.685], [6.231, 4.824, 5.44], [2.024, 1.841, 5.4], [4.814, 6.955, 9.605], [10.338, 1.402, 8.818], [0.423, 7.21, 5.184], [0.58, 5.734, 7.233], [1.295, 9.807, 5.468], [1.266, 4.502, 5.075], [0.193, 8.676, 5.908], [7.108, 5.252, 11.058], [9.166, 0.154, 16.452], [8.76, 1.44, 9.121], [0.566, 7.21, 9.946], [9.231, 1.976, 12.033], [2.701, 1.068, 12.69], [5.375, 3.6, 12.618], [9.168, 6.884, 22.09], [3.973, 5.552, 20.186], [7.419, 9.636, 23.864], [5.671, 8.347, 23.484], [3.6, 8.298, 16.99], [2.173, 4.364, 21.901], [0.949, 6.683, 16.463], [3.922, 1.954, 23.923], [2.143, 5.168, 18.285], [7.69, 10.421, 15.78], [9.162, 5.292, 18.288], [9.175, 3.105, 23.488], [0.42, 0.52, 22.39], [5.676, 4.355, 21.904], [0.424, 1.954, 23.917], [5.759, 0.473, 18.286], [9.486, 7.903, 18.672], [7.1, 8.461, 14.082], [9.169, 8.348, 23.483], [9.224, 4.069, 19.886], [3.916, 9.638, 23.858], [7.42, 7.196, 23.911], [7.43, 5.505, 20.264], [3.866, 0.331, 20.071], [7.325, 8.281, 19.9], [7.517, 2.991, 19.548], [7.42, 5.764, 22.384], [5.626, 4.306, 19.8], [7.45, 0.316, 20.325], [4.86, 10.344, 14.355], [5.771, 9.554, 19.833], [0.409, 10.288, 20.218], [2.232, 9.538, 19.633], [3.918, 7.198, 23.91], [3.92, 4.393, 23.856], [2.081, 3.85, 19.804], [1.757, 8.633, 16.167], [0.416, 9.639, 23.855], [3.919, 5.767, 22.384], [7.983, 8.192, 15.716], [2.348, 2.316, 18.332], [7.424, 1.952, 23.925], [3.921, 0.52, 22.396], [0.422, 4.394, 23.852], [3.735, 6.647, 18.317], [5.674, 9.606, 21.906], [2.171, 6.886, 22.086], [5.675, 3.102, 23.491], [2.173, 1.634, 22.102], [10.242, 1.304, 16.176], [5.67, 6.88, 22.094], [1.772, 10.164, 17.798], [2.168, 9.61, 21.9], [9.173, 4.359, 21.901], [2.173, 3.106, 23.486], [5.674, 1.631, 22.109], [1.701, 1.432, 16.532], [4.092, 5.617, 16.485], [9.171, 1.634, 22.104], [7.422, 0.517, 22.397], [0.412, 5.477, 20.272], [4.292, 8.294, 19.512], [7.627, 6.26, 16.333], [2.169, 8.35, 23.48], [6.746, 8.406, 17.338], [7.606, 6.768, 18.505], [0.42, 5.769, 22.378], [7.425, 4.392, 23.859], [9.164, 9.609, 21.904], [9.032, 9.633, 19.744], [0.405, 6.414, 18.392], [0.421, 7.198, 23.906], [1.864, 7.679, 19.011], [9.854, 9.152, 16.137], [7.455, 2.754, 16.701], [4.851, 4.018, 14.16], [3.876, 1.848, 14.374], [4.111, 1.763, 18.566], [2.2, 3.05, 15.399], [5.778, 5.775, 18.333], [3.987, 2.99, 20.078], [0.295, 2.931, 19.821], [2.436, 5.405, 15.254], [5.42, 3.077, 18.086], [2.116, 10.375, 15.171], [6.059, 4.642, 16.234], [3.932, 1.222, 16.674], [7.201, 1.838, 18.118], [5.166, 9.779, 16.4], [5.437, 1.988, 12.729], [2.552, 7.642, 14.625], [2.985, 9.278, 13.14], [6.603, 10.373, 13.056]]}, "structure_after_r2SCAN": {"cell_angstrom": [10.5, 10.5, 29.0], "elements": "O O Si O Si O O O O O Si Si O O O O O O O Si O O Si O O O O O Si O O O O Si O Si O Si O O Si O O O Si O O O Si O Si Si Si Si Si O O O O O O O O O Si Si Si Si O Si O Si O O O Hf O O O O O O O Hf Hf O O O O O Hf Hf O O O O O O Hf Hf O O Hf O Hf O O Hf Hf O Hf Hf O O Hf O Hf O O Hf O O O O O O Hf O Hf O O Hf O O O Hf O Hf Hf O O Hf Hf O O O O O Sm Ti O O O O Sm O O Sm O Ti Sm O O Sm Sm", "tags": "111011001000011111000100110010101011101010011011010000000011000001111111212212121112222111212211112111111221122112221222212122221122111211222112111111111111111111111", "positions_angstrom": [[1.955, 3.596, 11.739], [10.405, 4.369, 9.555], [1.257, 0.7, 9.081], [2.556, 7.418, 8.544], [1.728, 1.973, 11.604], [0.221, 1.454, 11.858], [2.048, 0.667, 7.718], [3.734, 3.728, 5.784], [1.297, 9.666, 9.619], [0.396, 8.59, 7.5], [4.088, 7.032, 8.194], [5.14, 9.681, 6.665], [4.251, 5.845, 7.107], [4.678, 8.722, 11.805], [6.804, 4.334, 12.309], [0.302, 5.755, 12.034], [2.636, 6.244, 11.468], [1.118, 8.367, 12.153], [7.866, 5.01, 7.395], [4.957, 4.532, 6.468], [5.914, 10.472, 7.867], [8.288, 10.418, 9.018], [1.022, 4.642, 8.358], [4.654, 8.32, 7.404], [8.397, 1.889, 10.62], [6.485, 8.95, 10.088], [7.579, 8.41, 7.696], [7.849, 2.363, 8.134], [9.883, 4.818, 11.081], [9.134, 9.117, 5.623], [9.488, 3.631, 12.094], [1.551, 3.405, 7.446], [6.873, 4.382, 9.714], [1.189, 8.236, 8.848], [8.373, 1.252, 13.119], [1.14, 6.994, 11.412], [8.554, 0.425, 17.965], [7.139, 3.821, 8.214], [6.355, 6.657, 11.456], [9.204, 5.132, 5.252], [2.864, 4.715, 10.914], [6.347, 9.361, 5.59], [3.873, 10.435, 5.992], [2.388, 4.803, 9.345], [5.498, 7.825, 10.774], [7.524, 7.031, 5.509], [8.619, 5.775, 10.862], [2.115, 1.618, 10.078], [2.306, 0.413, 6.134], [4.375, 4.271, 11.336], [7.704, 5.474, 5.846], [7.001, 9.549, 8.69], [0.225, 5.644, 5.64], [2.143, 3.384, 5.904], [7.676, 8.526, 6.07], [5.615, 3.677, 7.685], [6.231, 4.824, 5.44], [2.024, 1.841, 5.4], [4.829, 6.92, 9.592], [10.318, 1.39, 8.815], [0.423, 7.21, 5.184], [0.58, 5.734, 7.233], [1.295, 9.807, 5.468], [1.266, 4.502, 5.075], [0.193, 8.676, 5.908], [7.107, 5.294, 11.031], [9.007, 0.236, 16.341], [8.743, 1.438, 9.13], [0.517, 7.198, 9.897], [9.206, 2.031, 12.03], [2.649, 1.134, 12.602], [5.349, 3.68, 12.545], [9.002, 6.904, 22.009], [3.789, 5.584, 20.098], [7.253, 9.657, 23.782], [5.505, 8.368, 23.402], [3.301, 8.294, 16.931], [2.007, 4.384, 21.819], [0.69, 6.798, 16.421], [3.756, 1.974, 23.841], [1.948, 5.209, 18.169], [7.563, 10.448, 15.638], [9.005, 5.352, 18.23], [9.009, 3.125, 23.407], [0.254, 0.54, 22.308], [5.51, 4.376, 21.822], [0.258, 1.974, 23.836], [5.599, 0.535, 18.225], [9.335, 7.98, 18.598], [6.936, 8.423, 14.035], [9.003, 8.369, 23.401], [9.065, 4.11, 19.806], [3.75, 9.658, 23.777], [7.254, 7.216, 23.829], [7.262, 5.546, 20.19], [3.7, 0.367, 20.004], [7.169, 8.342, 19.822], [7.361, 3.045, 19.442], [7.254, 5.785, 22.302], [5.466, 4.36, 19.709], [7.294, 0.372, 20.242], [4.755, 10.401, 14.257], [5.616, 9.613, 19.763], [0.244, 10.342, 20.15], [2.062, 9.581, 19.551], [3.752, 7.218, 23.828], [3.754, 4.413, 23.774], [1.919, 3.902, 19.714], [1.495, 8.727, 16.064], [0.25, 9.659, 23.773], [3.753, 5.787, 22.302], [7.878, 8.233, 15.631], [2.186, 2.372, 18.276], [7.258, 1.972, 23.843], [3.755, 0.54, 22.314], [0.256, 4.415, 23.77], [3.556, 6.682, 18.225], [5.508, 9.627, 21.824], [2.005, 6.906, 22.004], [5.509, 3.122, 23.409], [2.007, 1.654, 22.02], [10.067, 1.409, 16.111], [5.504, 6.9, 22.012], [1.559, 10.198, 17.735], [2.002, 9.63, 21.819], [9.007, 4.379, 21.819], [2.007, 3.126, 23.405], [5.508, 1.651, 22.027], [1.526, 1.5, 16.477], [3.911, 5.694, 16.4], [9.005, 1.655, 22.023], [7.256, 0.537, 22.316], [0.252, 5.502, 20.203], [4.177, 8.356, 19.345], [7.545, 6.327, 16.282], [2.003, 8.37, 23.398], [6.636, 8.45, 17.252], [7.45, 6.831, 18.433], [0.254, 5.789, 22.297], [7.259, 4.413, 23.777], [8.998, 9.63, 21.822], [8.875, 9.695, 19.652], [0.235, 6.482, 18.35], [0.255, 7.219, 23.824], [1.698, 7.699, 19.049], [9.747, 9.255, 16.03], [7.282, 2.73, 16.579], [4.784, 4.11, 14.059], [3.776, 1.95, 14.334], [3.958, 1.817, 18.507], [2.005, 3.093, 15.351], [5.622, 5.841, 18.258], [3.833, 3.038, 20.012], [0.13, 2.972, 19.737], [2.148, 5.461, 15.188], [5.257, 3.14, 18.007], [1.97, 10.471, 15.119], [5.95, 4.701, 16.096], [3.75, 1.27, 16.647], [7.033, 1.874, 18.032], [4.943, 9.738, 16.331], [5.409, 2.074, 12.631], [2.313, 7.728, 14.554], [2.864, 9.331, 13.018], [6.58, 10.434, 12.976]]}, "notes_on_the_results": {"known_limit": "Where our DFT code holds a lanthanide's 4f shell in the core, it uses pslibrary's PAW files with an added f projector. That projector was set by agreement with VASP, so a repeat in VASP isn't wholly independent. "}, "run_times": ["melt and quench of 2 cells with the learned potential PET-MAD, 64 runs (165 atoms): 2,816 to 5,030 s each on 4 vCPUs (AMD EPYC, Intel Xeon).", "r²SCAN relaxation in our DFT code, 128 runs (165 atoms): 167 to 1,316 s each on 16 vCPUs (AMD EPYC, Intel Xeon).", "HSE06 single point in our DFT code, 4 runs (165 atoms): 504 to 948 s each on 16 vCPUs (AMD EPYC, Intel Xeon)."]}